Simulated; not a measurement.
{"formula": "Ag2CuSnS4", "space_group": "I-4", "property": "Mössbauer parameters", "of": {"nucleus": "119Sn"}, "method": {"name": "r²SCAN", "program": "dft", "known_error": "In our tests its isomer shifts missed 27 measured ones by 0.12 mm/s on average, and its splittings were typically a quarter off, and too large for tin(II)."}, "notes": ["The parameters are for atoms at rest. Velocities are for the γ ray of 23.87 keV. The splitting has the sign of eQVzz, for the excited level's tabulated quadrupole moment Q of −132 mb (Stone, IAEA, INDC(NDS)-0833, 2021).", "The isomer shift is against CaSnO₃ or SnO₂, from the density at the nucleus by a straight line that is fitted to the measured shifts of 27 sites. How well it ranks similar crystals hasn't been tested.", "Spin–orbit coupling is left out, which can move the gradients at and beside Sn. In our tests it moved some heavy elements' by next to nothing, and Bi's in Bi₂Se₃ by over half."], "structure": {"cell": {"a": 5.699, "c": 10.922}, "sites": [["Ag", "2a", 0, 0, 0], ["Ag", "2c", 0, 0.5, 0.25], ["Cu", "2b", 0, 0, 0.5], ["Sn", "2d", 0, 0.5, 0.75], ["S", "8g", 0.2245, 0.2385, 0.6188]], "relaxed_in": "r²SCAN", "starting_structure": "a calculated one from the Alexandria database"}, "values": {"sites": {"Sn": {"isomer_shift_mm_per_s": 1.55, "quadrupole_splitting_mm_per_s": 0.08, "Vzz_1e21_V_per_m2": -0.94, "asymmetry": 0, "Vzz_axis": "along c"}}}, "ground_state": {"method": "r²SCAN", "program": "dft", "energy_above_hull_meV_per_atom": 18, "magnetic_order": "none"}, "notes_on_the_results": {"notes": ["By Löwdin's projections, Sn's valence shell holds 1.22 s and 1.96 p electrons, of which the p orbital along the axis of Vzz holds 0.66 electrons, and the two across it 0.65 each on average. These counts move charge from anions to cations, so they compare only between sites with like neighbours, and to about 0.03 electron. In our tests an imbalance of under 0.2 electron followed the gradient poorly. In a few test crystals an s electron was worth about +3.6 mm/s of shift, and a p electron −0.4."]}, "run_times": {"this_property": ["r²SCAN single point with electric field gradients, 2 runs (8 atoms): 17 s (1,024 k-points) and 26 s (2,304 k-points) on 16 vCPUs (AMD EPYC).", "r²SCAN single point (8 atoms, 576 k-points): 36 s on 4 vCPUs (AMD EPYC).", "Together these used 14 vCPU-minutes."]}}